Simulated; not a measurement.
{"formula": "Zn2TeSe", "space_group": "Cm", "property": "point defect", "of": {"defect": "Zn vacancy", "site": ["Zn", "2a", 0, 0, 0]}, "method": {"name": "HSE06 supercell at one k-point, with the atoms held where r²SCAN+rVV10 left them after a search in PBEsol, and corrected for its size", "program": "VASP 6.6.1, with our DFT code for the band gap and the permittivities, and pydefect 0.10.1 for the correction", "known_error": "This sort of defect wasn't checked systematically, but donors' levels deeper than 0.1 eV were 0.3 eV from measured ones on average, and anion vacancies' 0.5 eV."}, "notes": ["Charges from +4 to −2 were calculated, in a supercell of 48 atoms whose images lie 11.0 Å apart. There, at one mean-value k-point, away from Γ, VASP relaxed 30 defect structures with PBEsol, and then, with r²SCAN+rVV10, the best at each charge that the defect held. A relaxation stops, often at its first step in the second functional, once it is predicted to gain under 4 meV more in the first or 8 meV in the second, and that gain is counted. One that runs out of steps may have up to 50 meV left. The size correction (after Kumagai and Oba) uses a static permittivity of 9.9 to 10.1 by axis. Of three sites it is on the one that is lowest at a charge of −2, by 0.00 and 0.02 eV in PBEsol. Its other charges were started only there, and on another site its levels may differ. Of the four sites that Zn has, only three were calculated.", "At a charge of 0 or above, the vacancy's holes can bond the anions around it in many ways. So further starting structures brought those anions together, or moved one towards the empty site. The most promising new structures, if any, were also relaxed in r²SCAN+rVV10, and count where it finds them clearly lower. A still lower one isn't ruled out.", "The remaining notes are on the crystal's structure and ground state.", "The gap in r²SCAN+rVV10 is typically 20 to 30% too narrow, by our tests.", "With spin–orbit coupling a gap in r²SCAN+rVV10 is usually too narrow, so it needn't be nearer the real one than the gap without."], "caution": "Some of these results are doubtful; see the notes after them.", "structure": {"cell": {"a": 13.736, "b": 4.154, "c": 7.17, "beta": 100.22}, "sites": [["Zn", "2a", 0, 0, 0], ["Zn", "2a", 0.2363, 0, 0.7482], ["Zn", "2a", 0.4827, 0, 0.4668], ["Zn", "2a", 0.7463, 0, 0.2215], ["Te", "2a", 0.4301, 0, 0.8009], ["Te", "2a", 0.6761, 0, 0.54], ["Se", "2a", 0.1819, 0, 0.0543], ["Se", "2a", 0.9276, 0, 0.2906]], "relaxed_in": "r²SCAN+rVV10", "starting_structure": "a calculated one from the Alexandria database"}, "values": {"host_band_gap_eV": 2.1, "stable_charges": [0, -2], "transition_levels": [{"charges": "0/-2", "above_valence_band_eV": 0.35, "below_conduction_band_eV": 1.75}]}, "ground_state": {"method": "r²SCAN+rVV10", "program": "our DFT code", "energy_above_hull_meV_per_atom": 18, "magnetic_order": "none"}, "notes_on_the_results": {"notes": ["VASP then ran HSE06 on three of the defect's structures and on the perfect cell, with the atoms held. Those are the states that were stable in r²SCAN or might become so, and the hybrid hasn't tested any other charge. The valence-band top is the perfect cell's highest level, moved by r²SCAN's step from its k-point to the true top, and the gap of 2.1 eV is HSE06's by our DFT code. These values leave out spin–orbit coupling, which narrows the ground state's gap by 0.17 eV.", "As the Fermi level rises through the gap, the defect's charge goes from 0 to −2. (0/−2) lies 0.35 eV above the valence-band top and 1.75 eV below the conduction-band bottom. It takes more than one electron at once (negative U), and there the charge −1 lies 0.16 eV higher by a hydrogen-like estimate. No positive state was found to be stable in the gap (though the crossing (+2/0) lies only 0.01 eV inside the valence band).", "Counting from the valence-band top, the study from r²SCAN+rVV10's energies, in the same gap, has (0/−2) at 0.23 eV.", "At a charge of −2, its 2 nearest Se (at first 2.46 Å away) move about 0.1 Å inwards, and its 2 nearest Te (at first 2.60 Å away) move about 0.25 Å inwards. At a charge of 0, its 2 nearest Se (at first 2.46 Å away) move by 0.1 to 0.5 Å inwards, and its 2 nearest Te (at first 2.60 Å away) move by 0.1 to 0.6 Å inwards, and one Se and one Te have formed a bond of 2.67 Å.", "Another form of this crystal is 4 meV per atom lower, so this one may be unstable to a distortion that this supercell can't hold."]}, "run_times": {"this_property": ["Our DFT code, r²SCAN single point, 2 runs (8 atoms): 9 s (60 k-points) and 20 s (192 k-points) on 4 vCPUs (AMD EPYC).", "Our DFT code, r²SCAN single point with band energies, 4 runs (8 atoms): from 11 s (60 k-points, bands at 15 k-points) to 27 s (60 k-points, bands at 108 k-points) on 4 vCPUs (AMD EPYC), summing to 63 s.", "Our DFT code, HSE06 single point with band energies (8 atoms, 64 k-points, bands at 1 k-point): 72 s on 16 vCPUs (AMD EPYC).", "Our DFT code, r²SCAN DFPT Γ-point phonons, permittivity and Born charges with their ground state (8 atoms, 80 k-points, 480-point k-mesh for the density and further k-points of its own for the field's response): 2.2 min on 16 vCPUs (AMD EPYC).", "pydefect, finite-size charge corrections, 28 runs: 1 to 4 s each on 4 vCPUs, summing to 62 s.", "Its runs, timed or not, include those on the perfect crystal, and the semilocal search for the defect's structures."]}}